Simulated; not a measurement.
{"formula": "Zn2In2S5", "space_group": "R3m", "property": "dielectric response", "method": {"name": "r²SCAN perturbation theory for the field, and r²SCAN+rVV10 finite displacements for the vibrations, at 0 K", "program": "dft", "known_error": "In our tests against measurements, in r²SCAN, electronic permittivities of main-group and closed-shell compounds were typically 4% too high (65 crystals), and static ones under 20 were 4% off (85, mostly measured at room temperature)."}, "notes": ["In our tests on crystals that have gaps under 1.5 eV and no Pb or Bi, the electronic permittivity was up to 40% off.", "The indices and the reflectance, at normal incidence, hold well below the gap and above the vibrations, and the polarisability is by Clausius and Mossotti's relation. A single permittivity is a mean over directions, and the single index and the reflectance follow from the mean electronic permittivity. The principal indices are listed lowest first, and the birefringence is their spread.", "Tensors have x along a and y in the plane of a and b, and a Born tensor is that of the atom at its site's listed position, with a row for each direction of the field. An element's sites are numbered in the structure's order.", "The listed frequencies are harmonic, at Γ and transverse, with each degenerate set given once. Stability away from Γ wasn't calculated.", "The static permittivity is for a cell that keeps its shape, so it leaves out any part from a piezoelectric strain."], "caution": "Some of these results are doubtful; see the notes after them.", "structure": {"cell": {"a": 3.864, "c": 45.492}, "sites": [["Zn", "3a", 0, 0, 0], ["Zn", "3a", 0, 0, 0.1691], ["In", "3a", 0, 0, 0.407], ["In", "3a", 0, 0, 0.585], ["S", "3a", 0, 0, 0.0961], ["S", "3a", 0, 0, 0.2233], ["S", "3a", 0, 0, 0.3522], ["S", "3a", 0, 0, 0.4886], ["S", "3a", 0, 0, 0.951]], "relaxed_in": "r²SCAN+rVV10", "starting_structure": "a calculated one from the Materials Project"}, "values": {"static_permittivity": 12.3, "electronic_permittivity": 7.21, "ionic_permittivity": 5.11, "refractive_index": 2.69, "principal_refractive_indices": [2.632, 2.632, 2.79], "birefringence": 0.159, "reflectance_below_the_gap": 0.209, "electronic_polarisability_Å3_per_formula_unit": 31.6, "static_permittivity_tensor": [[12.1, 0, 0], [0, 12.1, 0], [0, 0, 12.8]], "electronic_permittivity_tensor": [[6.93, 0, 0], [0, 6.93, 0], [0, 0, 7.79]], "born_charges_e": [{"site": "Zn1", "mean": 2.06, "tensor": [[1.94, 0, 0], [0, 1.94, 0], [0, 0, 2.3]]}, {"site": "Zn2", "mean": 2.16, "tensor": [[2.04, 0, 0], [0, 2.04, 0], [0, 0, 2.4]]}, {"site": "In1", "mean": 2.82, "tensor": [[2.74, 0, 0], [0, 2.74, 0], [0, 0, 2.97]]}, {"site": "In2", "mean": 3.5, "tensor": [[3.92, 0, 0], [0, 3.92, 0], [0, 0, 2.66]]}, {"site": "S1", "mean": -1.4, "tensor": [[-2.0, 0, 0], [0, -2.0, 0], [0, 0, -0.21]]}, {"site": "S2", "mean": -2.27, "tensor": [[-2.24, 0, 0], [0, -2.24, 0], [0, 0, -2.33]]}, {"site": "S3", "mean": -2.23, "tensor": [[-2.01, 0, 0], [0, -2.01, 0], [0, 0, -2.67]]}, {"site": "S4", "mean": -2.31, "tensor": [[-2.35, 0, 0], [0, -2.35, 0], [0, 0, -2.24]]}, {"site": "S5", "mean": -2.33, "tensor": [[-2.05, 0, 0], [0, -2.05, 0], [0, 0, -2.88]]}], "infrared_active_frequencies_cm-1": [33, 43, 51, 94, 117, 169, 184, 194, 226, 232, 262, 293, 306, 308, 339, 401], "permittivity_that_each_adds": [0.08, 0.0, 0.2, 0.08, 0.0, 0.8, 0.12, 0.96, 1.23, 0.39, 0.04, 0.5, 0.24, 0.37, 0.03, 0.07], "other_optical_frequencies_cm-1": [], "highest_polar_longitudinal_frequency_cm-1": 409}, "ground_state": {"method": "r²SCAN+rVV10", "program": "dft", "energy_above_hull_meV_per_atom": 86, "magnetic_order": "none"}, "notes_on_the_results": {"notes": ["The least direct gap is only 0.37 eV in r²SCAN, whose gaps are usually too narrow, so the electronic permittivity and the figures that follow from it may be too large. In our tests r²SCAN's ε∞ was 7% above measurement in GaAs, but 29% in Cu₂O, whose band edge has d states.", "Of the 5.11 that the ions add to the mean permittivity, 1.23 comes from the vibration at 226 cm⁻¹ (kinetic energy 78% S and 22% In), 0.96 from that at 194 cm⁻¹ (62% S and 37% Zn) and 0.80 from that at 169 cm⁻¹ (91% S). The lowest vibration that adds 0.1 or more is at 51 cm⁻¹ (45% Zn, 31% In and 24% S), and adds 0.20. The polar vibrations' mean frequency, weighted by what each adds and taken over inverse squares, is 163 cm⁻¹. That leaves out those under 51 cm⁻¹, which together add only 0.08.", "The lowest optical vibration's kinetic energy is 61% In, 25% S and 14% Zn, and the highest one's 85% S and 14% Zn.", "The remaining notes are on the crystal's structure and ground state.", "In r²SCAN+rVV10, a gap as narrow as this crystal's is often half the real one, or less."]}, "run_times": {"this_property": ["r²SCAN+rVV10 finite-difference Γ-point phonons with their ground state (9 atoms, 200 k-points): 81 s on 16 vCPUs (AMD EPYC).", "r²SCAN DFPT permittivity and Born charges with their ground state (9 atoms, 200 k-points, further k-points of its own for the field's response): 50 s on 16 vCPUs (Intel Xeon).", "Together these used 35 vCPU-minutes."]}}